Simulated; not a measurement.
{"formula": "Ag5Ge2O6", "space_group": "P-31m", "property": "optical response and colour of a metal", "method": {"name": "r²SCAN", "program": "dft", "known_error": "In our tests on 21 metals, its reflectance near 633 nm missed the measured one by 4 percentage points in the median, but by 19 to 28 in copper, TiN and AuAl₂, and in an earlier test by 38 in VN."}, "notes": ["The spectrum is that of independent particles, without local fields or spin–orbit coupling. The free electrons' damping isn't calculated, but taken as 0.1 eV. The transitions between bands are smeared by 0.1 eV, and their lifetimes, which would smooth peaks and dips, are left out.", "A reflectance is a flat surface's at normal incidence, and the colour is that of its mirror reflection in daylight. They and ε are means over polarisations. The film is free-standing and has that mean ε, and the sunlight is AM1.5G. The sphere is far smaller than the wavelength, and a value for a range is a mean over photon energy. The dip is the lowest clear local minimum from 390 to 750 nm, and its place is only rough.", "r²SCAN puts the filled d bands of Ag too high, so any transitions from them begin too low, in a true metal by some tenths of an eV.", "The lowest plasmon is taken as the first energy at which ε₁ rises through zero with an ε₂ under 2, or under 5 if that zero is sharp."], "values": {"unscreened_plasma_energy_of_free_electrons_eV": 2.36, "least_unscreened_plasma_energy_over_polarisations_eV": 1.21, "polarisation_of_plasmon_and_onset": "along c", "lowest_plasmon_eV": null, "interband_onset_eV": 0.95, "reflectance_percent": {"450 nm": 21, "550 nm": 17, "633 nm": 21, "650 nm": 22}, "permittivity_at_633_nm": {"ε1": 3.4, "ε2": 4.3}, "dip_in_reflectance": {"wavelength_nm": 580, "reflectance_percent": 16}, "interband_ε2": {"0.5 eV": 0.64, "0.75 eV": 6.0, "1 eV": 4.9, "1.25 eV": 4.6, "1.5 eV": 4.5, "2 eV": 3.8, "3 eV": 3.4, "5 eV": 4.1}, "colour_CIELAB": {"L*": 49, "a*": 3, "b*": -7, "C*": 7}, "sunlight_absorbed_by_an_opaque_piece_percent": 72, "daylight_through_a_10_nm_film_percent": 73, "width_of_hyperbolic_range_eV": 0.37, "absorption_of_a_small_sphere_in_water_um2_per_um3": {"400 to 700 nm": 9.9, "700 to 1350 nm": 11}, "mean_interband_ε2_from_800_to_2500_nm": 4.6}, "structure": {"cell": {"a": 5.332, "c": 6.577}, "sites": [["Ag", "2e", 0, 0, 0.2078], ["Ag", "3f", 0.5, 0, 0], ["Ge", "2d", "1/3", "2/3", 0.5], ["O", "6k", 0.403, 0, 0.3387]], "relaxed_in": "r²SCAN", "starting_structure": "a guess, made by putting other elements into another crystal's structure, and relaxing or resizing it with learned potentials"}, "ground_state": {"method": "r²SCAN", "program": "dft", "energy_above_hull_meV_per_atom": 72, "magnetic_order": "none"}, "notes_on_the_results": {"notes": ["The free electrons' plasma energy is 2.36 eV (1.2 across c and 3.7 along c). The plasmon is given for light polarised along c, where the crystal conducts best. That polarisation's ε₁ first rises through zero at 1.18 eV, but with an ε₂ of 3.4 that is too damped to count as a plasmon. With such a loss a zero counts only if its width is under a fifth of its energy, and this one's width is 0.41 eV. That polarisation has no plasmon up to 24 eV.", "Up to 8 eV, the mean ε₂ of the transitions between bands has local peaks of 5.8 at 0.8 eV and 6.8 at 3.6 eV. For light polarised along c, the ε₂ of the transitions between bands first reaches 1 at 0.95 eV.", "At 633 nm, depending on the polarisation, it reflects 24% across c and 14% along c, a contrast of 10 points.", "Between 0.5 and 5 eV, a small sphere of it in water absorbs with its most prominent peak at 1.03 eV, where its cross-section for each volume is 18 μm² per μm³ and ε is −3.5 + 2.6i for the polarisation that absorbs most. By 5 eV that cross-section has risen further, to 40. The sphere's plasmon needs ε₁ near −3.5 and a small ε₂.", "From 0.37 eV to 0.74 eV the crystal is hyperbolic: ε₁ is negative for one polarisation and positive for another, and in both larger in size than ε₂. The loss matters least at 0.52 eV, where ε is 11 + 2.4i across c and −41 + 9.4i along c. Its lower end is set by the positive ε₁, and just beyond it ε is 2.6 + 2.9i across c. Its upper end is set by the positive ε₁, and just beyond it ε is 9.1 + 9.2i across c."]}, "run_times": {"this_property": ["r²SCAN single point with independent-particle optics (13 atoms, 448 k-points, 132 bands, k·p interpolation between the k-points): 1.9 min on 4 vCPUs (Intel Xeon)."]}}